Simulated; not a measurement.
{"formula": "BAsO4", "space_group": "I-4", "property": "point defect", "of": {"defect": "Mo on As's site"}, "method": {"name": "DD-RSH-CAM supercell at one k-point, with the atoms held where r²SCAN left them after a search in PBEsol, and corrected for its size", "program": "VASP 6.6.1, with our DFT code for the band gap and the permittivities, and pydefect 0.10.1 for the correction", "known_error": "Seventeen donors' levels were 0.19 eV from measured ones on average, but the six deeper than 0.1 eV were 0.4 off and the worst 1.7."}, "notes": ["Charges from +1 to −3 were calculated, in a supercell of 78 atoms whose images lie 10.0 Å apart. There, at one mean-value k-point, away from Γ, VASP relaxed 22 defect structures with PBEsol, and then, with r²SCAN, the best at each charge that the defect held. A relaxation stops, often at its first step in the second functional, once it is predicted to gain under 4 meV more in the first or 8 meV in the second, and that gain is counted. One that runs out of steps may have up to 50 meV left. The size correction (after Kumagai and Oba) uses a static permittivity of 5.1 to 6.0 by axis.", "Where Mo has a partly filled d or f shell, its levels are less sure, since its structures and spins come from semilocal functionals, and a hybrid too can misplace such a shell.", "Each charge's spin was chosen at a k-point that splits degenerate levels, and in PBEsol unless another came close there, so a higher one may be the true one. Only the nearest neighbours are listed, so longer bonds may be left out.", "In our tests on nine oxides of Zn, Cd or main-group metals, DD-RSH-CAM's gap was always wider than the measured one, by 0.7 eV on average. So this gap may be too wide, and levels may lie nearer one edge or both than is given.", "The remaining notes are on the crystal's structure and ground state.", "The gap in r²SCAN is typically 20 to 30% too narrow, by our tests."], "caution": "Some of these results are doubtful; see the notes after them.", "structure": {"cell": {"a": 4.486, "c": 6.813}, "sites": [["B", "2a", 0, 0, 0], ["As", "2c", 0, 0.5, 0.25], ["O", "8g", 0.1579, 0.2246, 0.1175]], "relaxed_in": "r²SCAN", "starting_structure": "a measured one from the Crystallography Open Database"}, "values": {"host_band_gap_eV": 9.54, "stable_charges": null, "transition_levels": [{"charges": "+1/0", "above_valence_band_eV": 4.92, "below_conduction_band_eV": 4.62}, {"charges": "0/-2", "above_valence_band_eV": null, "below_conduction_band_eV": null}]}, "ground_state": {"method": "r²SCAN", "program": "our DFT code", "energy_above_hull_meV_per_atom": 0, "magnetic_order": "none"}, "notes_on_the_results": {"notes": ["VASP then ran DD-RSH-CAM on five of the defect's structures and on the perfect cell, with the atoms held. Those are the states that were stable in r²SCAN or might become so, with any other spin that lay lowest in PBEsol but that neither of the two could hold, and the hybrid hasn't tested any other charge. The valence-band top is the perfect cell's highest level, moved by r²SCAN's step from its k-point to the true top, and the gap of 9.5 eV is DD-RSH-CAM's by our DFT code. DD-RSH-CAM's share of exact exchange falls from 100% at short range to 35% at long range, which is the inverse of the crystal's electronic permittivity, and is half way between at 0.3 Å.", "At a charge of −1 it was run only without spin, between two states that have spin. So a lower state there may have been missed, and the level that skips it isn't settled.", "As the Fermi level rises through the gap, the defect's charge seems to go from +1 to 0, then −2. (+1/0) lies 4.92 eV above the valence-band top and 4.62 eV below the conduction-band bottom. (0/−2) isn't settled, and came out 7.16 eV above the valence-band top and 2.38 eV below the conduction-band bottom. It takes more than one electron at once (negative U), and there the charge −1 lies 0.47 eV higher.", "Counting from the valence-band top, the study from r²SCAN's energies, in HSE06's gap of 6.9 eV, has (+1/0) at 3.90 eV; (0/−1) at 4.65 eV; (−1/−2) at 5.66 eV. That puts (+1/0) 2.96 eV, (0/−1) 2.21 eV and (−1/−2) 1.20 eV below HSE06's conduction-band bottom.", "At a charge of +1, it has 4 O at 1.76 Å, where As had 4 O at 1.69 Å. At a charge of 0, with one unpaired electron and 91% of the atoms' spin on one Mo, it has 4 O at 1.83 Å, where As had 4 O at 1.69 Å. At a charge of −2, with one unpaired electron and 88% of the atoms' spin on one Mo, it has 5 O at 1.83 to 1.93 Å, where As had 4 O at 1.69 Å, and 2 O atoms have moved 0.9 to 1.1 Å off their sites.", "At a charge of −1, DD-RSH-CAM leaves a force of 2.4 eV/Å, net of any in the perfect cell, on an atom of a localised state that misses being stable by 0.47 eV, so that state might gain up to some tenths of an eV by relaxing.", "The remaining notes are on the crystal's structure and ground state.", "An estimate puts this formula's other structure higher. It rests on a stored DFT result in our DFT code's r²SCAN+rVV10, shifted by a fit to the scale of our DFT code's r²SCAN. Only the shift depends on a structure that a learned potential relaxed."]}, "run_times": {"this_property": ["Our DFT code, r²SCAN DFPT permittivity and Born charges with their ground state (6 atoms, 5×5×5 k-mesh, further k-points of its own for the field's response): 7 s on 4 vCPUs (AMD EPYC).", "Our DFT code, RPA@r²SCAN dielectric matrix at one q-point with its ground state (6 atoms, 2×2×2 k-mesh, 615 empty bands, 150 eV screening cutoff): 6 s on 4 vCPUs (Intel Xeon).", "Our DFT code, DD-RSH-CAM single point (6 atoms, 75 k-points): 5 s on 16 vCPUs (AMD EPYC).", "Our DFT code, DD-RSH-CAM's screened stand-in single point with band energies (6 atoms, 75 k-points, bands at 2 k-points): 11 s on 16 vCPUs (Intel Xeon).", "Our DFT code, r²SCAN single point (6 atoms, 5×5×5 k-mesh): 4 s on 4 vCPUs (Intel Xeon 6975P-C).", "Our DFT code, HSE06 single point with band energies (6 atoms, 75 k-points, bands at 2 k-points): 12 s on 16 vCPUs (Intel Xeon).", "Our DFT code, r²SCAN single point with band energies (6 atoms, 7×7×7 k-mesh, bands at 4 k-points): 6 s on 4 vCPUs (Intel Xeon).", "Our DFT code, r²SCAN DFPT Γ-point phonons, permittivity and Born charges with their ground state (6 atoms, 5×5×5 k-mesh, further k-points of its own for the field's response): 17 s on 4 vCPUs (AMD EPYC).", "pydefect, finite-size charge corrections, 28 runs: 2 to 3 s each on 4 vCPUs, summing to 63 s.", "Its runs, timed or not, include those on the perfect crystal, and the semilocal search for the defect's structures."]}}